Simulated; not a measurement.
{"material": "amorphous Si₄₂Al₄₀Zr₁₈ oxide", "family": "silicate glasses and oxynitrides", "design": {"base": "Si", "second": "Al", "second_percent": 40, "third": "Zr", "third_percent": 18, "fourth": null, "fourth_percent": 0, "nitrogen": 0}, "nominal_atomic_percent": {"Al": 14.29, "O": 64.29, "Si": 15.0, "Zr": 6.43}, "method": "One cell of this glass, which learned potentials quenched from the melt and DFT then relaxed. One cell's values scatter about the glass's. Springs kept the hot anions from pairing. So fast a quench leaves more disorder than a real glass has, and the composition may really crystallise or unmix. VASP then calculated the cells in r²SCAN+rVV10 at one k-point, without spin. A cell counts as relaxed if no force is over 0.15 eV/Å. A learned potential proposes how the ions follow a strain or a field, and directions in which it slides are pinned. That can leave one cell's modulus a fifth too high. The moduli are Voigt's averages, an upper bound. Neighbours are counted within 1.32 times the cation's usual distance to its three nearest anions, and their means are over the cations. The mean bond length averages each kind of bond's median. The formation energy is from the elements' crystals and molecules, whose runs had their own cutoff and k-meshes, with no correction. The electrons' responses are plain r²SCAN's. The spectrum is of independent electrons on a finer mesh, with the empty bands raised by HSE06's shift. Tauc's line is fitted where α is 30,000 to 200,000 per cm, and no gap is given where it ends well below the cells' lowest transitions. The index is at 633 nm, from ε∞ in a finite field, with that spectrum's dispersion.", "check_against_measurements": {"summary": "Against measurements on dense films and bulk glasses of oxides and oxynitrides, this method's mean error, and its root-mean-square error in a change, were: density 1% low and 5% (45 cases); Young's modulus 18% low and 21% (29 cases); index 1% high and 3% (34 cases); dielectric constant κ 3% low and 37% (76 cases); Tauc gap 13% low and 23% (31 cases, and 1 with no value). Over amorphous materials of all sorts, they were 1% high and 2% for 50 bond lengths, and 1% high and 13% for 53 coordination numbers. No formation energy or thermal conductivity was compared.", "properties": {"density": {"bar": "met", "least_change_taken_as_resolved": "12%"}, "Young's modulus": {"bar": "missed, with an error in a change of 21% (23% among films), against a bar of 11% and 64% for predicting no change", "least_change_taken_as_resolved": "26%"}, "refractive index": {"bar": "missed, with an error in a change of 4.1% among films, against a bar of 3.5% and 19% for predicting no change", "least_change_taken_as_resolved": "7%"}, "dielectric constant κ": {"bar": "missed, with an error in a change of 37% (45% among films), against a bar of 15% and 90% for predicting no change", "least_change_taken_as_resolved": "57%"}, "Tauc gap": {"bar": "missed, with an error in a change of 23%, against a bar of 9% and 39% for predicting no change", "least_change_taken_as_resolved": "26%"}, "mean bond length": {"bar": "missed, with an error in a change of 2.7% among films, against a bar of 2% and 22% for predicting no change", "least_change_taken_as_resolved": "4%"}, "mean coordination number": {"bar": "missed, with an error in a change of 13% (15% among films), against a bar of 10% and 69% for predicting no change", "least_change_taken_as_resolved": "17%"}}}, "atoms_in_the_cell": {"Al": 14, "O": 63, "Si": 15, "Zr": 6}, "density_g_per_cm3": 3.087, "youngs_modulus_gpa": 96.945, "mean_coordination": 4.571, "mean_bond_length_angstrom": 1.816, "formation_energy_ev_per_atom": -3.118, "static_dielectric_constant": 7.151, "refractive_index": 1.662, "tauc_gap_ev": 5.703, "bulk_modulus_gpa": 74.975, "shear_modulus_gpa": 37.736, "electronic_dielectric_constant": 2.713, "hse06_gap_between_levels_at_gamma_ev": 5.446, "failures": [], "structure_from_the_learned_potential": {"cubic_cell_side_angstrom": 10.834, "positions_angstrom": {"Al": [[2.393, 3.602, 10.656], [5.727, 1.374, 2.384], [2.148, 2.834, 5.667], [1.041, 1.158, 3.736], [5.983, 10.594, 5.39], [2.527, 9.374, 8.015], [0.795, 5.601, 6.064], [1.295, 4.399, 8.421], [10.455, 6.108, 3.393], [5.575, 9.281, 1.476], [9.353, 2.092, 8.681], [8.503, 9.66, 4.833], [4.928, 2.676, 5.393], [3.538, 7.929, 5.386]], "O": [[2.967, 0.175, 8.38], [7.481, 7.505, 7.626], [4.48, 6.904, 6.651], [6.115, 3.855, 6.293], [7.93, 2.338, 7.788], [1.244, 1.236, 5.604], [4.418, 6.566, 4.098], [2.864, 4.97, 2.863], [10.358, 1.463, 2.955], [1.991, 2.939, 1.344], [2.977, 8.944, 3.7], [2.303, 2.766, 9.021], [2.558, 0.641, 3.071], [1.343, 4.004, 6.632], [9.167, 5.695, 9.635], [7.218, 10.827, 4.056], [7.471, 1.843, 1.892], [3.662, 4.011, 5.124], [0.786, 7.414, 3.312], [9.527, 8.798, 6.196], [4.204, 9.053, 0.444], [9.461, 0.295, 5.247], [8.905, 9.431, 8.672], [4.271, 0.148, 5.059], [10.788, 10.104, 10.468], [6.094, 7.914, 2.582], [2.31, 6.301, 5.273], [2.474, 8.958, 6.343], [10.349, 5.588, 4.983], [10.339, 0.713, 8.135], [0.135, 5.863, 7.72], [6.613, 3.333, 10.648], [10.282, 3.6, 8.493], [5.254, 8.719, 4.976], [9.143, 6.173, 2.241], [3.537, 2.216, 6.699], [6.904, 6.6, 4.874], [4.974, 10.518, 2.617], [8.984, 3.792, 0.908], [8.374, 5.019, 7.186], [8.738, 8.682, 3.414], [4.823, 1.95, 9.0], [1.081, 4.727, 10.269], [10.133, 7.763, 0.578], [0.403, 4.836, 2.31], [1.777, 8.07, 10.588], [0.718, 9.403, 8.09], [1.526, 2.978, 3.938], [5.325, 2.379, 3.7], [6.158, 1.446, 6.097], [5.066, 1.425, 0.77], [5.423, 5.876, 8.661], [2.774, 5.483, 8.303], [1.128, 9.478, 1.777], [0.672, 9.981, 4.22], [3.55, 8.013, 8.846], [8.734, 1.673, 10.263], [3.988, 6.479, 0.109], [7.295, 9.748, 6.341], [7.032, 6.501, 0.563], [8.273, 2.86, 5.149], [7.165, 9.482, 0.865], [4.184, 3.809, 10.734]], "Si": [[5.156, 2.503, 10.474], [1.336, 8.876, 3.25], [3.328, 5.378, 4.34], [8.286, 8.827, 7.293], [7.267, 2.644, 6.402], [8.024, 2.589, 0.51], [3.676, 10.524, 3.648], [9.592, 5.099, 8.215], [1.679, 3.876, 2.585], [0.51, 8.818, 0.457], [3.385, 1.722, 8.255], [3.385, 7.912, 10.569], [5.814, 7.465, 4.089], [3.965, 6.478, 8.113], [10.341, 10.13, 8.941]], "Zr": [[6.681, 5.922, 6.739], [8.619, 1.538, 3.752], [0.294, 10.388, 6.148], [10.071, 5.388, 0.551], [5.691, 5.47, 10.643], [8.21, 8.0, 1.655]]}}, "structure_relaxed_by_dft": {"cubic_cell_side_angstrom": 10.819, "positions_angstrom": {"Al": [[2.389, 3.595, 10.636], [5.734, 1.361, 2.396], [2.142, 2.83, 5.656], [1.033, 1.142, 3.739], [5.976, 10.583, 5.386], [2.515, 9.349, 8.0], [0.774, 5.587, 6.048], [1.292, 4.396, 8.406], [10.424, 6.103, 3.387], [5.573, 9.273, 1.468], [9.345, 2.096, 8.679], [8.488, 9.656, 4.826], [4.917, 2.673, 5.395], [3.529, 7.917, 5.369]], "O": [[2.952, 0.165, 8.36], [7.469, 7.491, 7.627], [4.468, 6.888, 6.626], [6.098, 3.851, 6.291], [7.911, 2.342, 7.801], [1.247, 1.234, 5.604], [4.403, 6.566, 4.086], [2.864, 4.954, 2.852], [10.346, 1.469, 2.944], [1.977, 2.923, 1.333], [2.975, 8.923, 3.698], [2.298, 2.759, 9.006], [2.555, 0.637, 3.078], [1.329, 3.997, 6.62], [9.14, 5.698, 9.625], [7.205, 10.818, 4.048], [7.459, 1.838, 1.893], [3.654, 4.003, 5.119], [0.775, 7.402, 3.31], [9.512, 8.79, 6.193], [4.204, 9.043, 0.437], [9.455, 0.3, 5.234], [8.888, 9.433, 8.669], [4.26, 0.143, 5.071], [10.79, 10.115, 10.458], [6.082, 7.909, 2.57], [2.291, 6.281, 5.263], [2.456, 8.932, 6.329], [10.308, 5.575, 4.974], [10.33, 0.724, 8.122], [0.132, 5.863, 7.708], [6.616, 3.309, 10.626], [10.27, 3.602, 8.492], [5.249, 8.714, 4.967], [9.123, 6.162, 2.225], [3.533, 2.213, 6.688], [6.895, 6.589, 4.86], [4.971, 10.496, 2.623], [8.973, 3.787, 0.907], [8.354, 4.997, 7.181], [8.738, 8.682, 3.409], [4.818, 1.938, 8.989], [1.086, 4.727, 10.253], [10.13, 7.761, 0.574], [0.402, 4.835, 2.316], [1.78, 8.069, 10.545], [0.71, 9.385, 8.084], [1.524, 2.969, 3.933], [5.329, 2.37, 3.708], [6.149, 1.444, 6.101], [5.063, 1.416, 0.785], [5.419, 5.861, 8.638], [2.77, 5.467, 8.287], [1.148, 9.46, 1.771], [0.673, 9.979, 4.208], [3.56, 8.0, 8.821], [8.745, 1.652, 10.26], [3.982, 6.458, 0.091], [7.283, 9.738, 6.336], [7.013, 6.524, 0.546], [8.269, 2.861, 5.159], [7.165, 9.497, 0.865], [4.178, 3.795, 10.721]], "Si": [[5.15, 2.489, 10.466], [1.334, 8.862, 3.248], [3.32, 5.371, 4.332], [8.268, 8.818, 7.292], [7.257, 2.645, 6.409], [8.024, 2.574, 0.515], [3.674, 10.506, 3.654], [9.572, 5.1, 8.207], [1.673, 3.862, 2.576], [0.521, 8.816, 0.447], [3.378, 1.713, 8.241], [3.389, 7.899, 10.542], [5.807, 7.46, 4.078], [3.96, 6.462, 8.094], [10.325, 10.129, 8.935]], "Zr": [[6.669, 5.91, 6.728], [8.608, 1.55, 3.751], [0.298, 10.369, 6.148], [10.07, 5.382, 0.544], [5.699, 5.452, 10.624], [8.207, 8.003, 1.645]]}}, "run_times": ["melt and quench on the learned potential PET-MAD-S 1.6 (with VASP's single points, to correct its pressure), 6 runs (98 to 101 atoms): 6,083 to 6,692 s each on 4 vCPUs (AMD EPYC).", "r²SCAN+rVV10 relaxation in VASP, 6 runs (98 to 101 atoms): 230 to 1,071 s each on 16 vCPUs (AMD EPYC, Intel Xeon).", "r²SCAN response to a field in VASP, 4 runs (98 to 101 atoms): 1,531 to 2,083 s each on 16 vCPUs (AMD EPYC).", "r²SCAN+rVV10 force constants in VASP, 4 runs (98 to 101 atoms): 550 to 660 s each on 16 vCPUs (AMD EPYC).", "r²SCAN+rVV10 elastic constants in VASP, 6 runs (98 to 101 atoms): 957 to 1,384 s each on 16 vCPUs (AMD EPYC).", "HSE06 levels in VASP, 4 runs (98 to 101 atoms): 111 to 201 s each on 16 vCPUs (AMD EPYC).", "r²SCAN optical spectrum in VASP, 4 runs (98 to 101 atoms): 650 to 847 s each on 16 vCPUs (AMD EPYC).", "r²SCAN response to a field in VASP (again, by damped steps, as the Born charges had missed their sum rule), 2 runs (98 to 101 atoms): 954 to 994 s each on 16 vCPUs (Intel Xeon)."]}